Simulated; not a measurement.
{"material": "amorphous Zr₇₆Al₁₈Si₆ oxide", "family": "amorphous high-κ oxides", "design": {"base": "Zr", "second": "Si", "second_percent": 6, "third": "Al", "third_percent": 18, "fourth": null, "fourth_percent": 0, "nitrogen": 0}, "nominal_atomic_percent": {"Al": 6.19, "O": 65.64, "Si": 2.06, "Zr": 26.12}, "method": "One cell of this glass, which learned potentials quenched from the melt and DFT then relaxed. One cell's values scatter about the glass's. Springs kept the hot anions from pairing. So fast a quench leaves more disorder than a real glass has, and the composition may really crystallise or unmix. VASP then calculated the cells in r²SCAN+rVV10 at one k-point, without spin. A cell counts as relaxed if no force is over 0.15 eV/Å. A learned potential proposes how the ions follow a strain or a field, and directions in which it slides are pinned. That can leave one cell's modulus a fifth too high. The moduli are Voigt's averages, an upper bound. Neighbours are counted within 1.32 times the cation's usual distance to its three nearest anions, and their means are over the cations. The mean bond length averages each kind of bond's median. The formation energy is from the elements' crystals and molecules, whose runs had their own cutoff and k-meshes, with no correction. The electrons' responses are plain r²SCAN's. The spectrum is of independent electrons on a finer mesh, with the empty bands raised by HSE06's shift. Tauc's line is fitted where α is 30,000 to 200,000 per cm, and no gap is given where it ends well below the cells' lowest transitions. The index is at 633 nm, from ε∞ in a finite field, with that spectrum's dispersion.", "check_against_measurements": {"summary": "Against measurements on dense films and bulk glasses of oxides and oxynitrides, this method's mean error, and its root-mean-square error in a change, were: density 1% low and 5% (45 cases); Young's modulus 18% low and 21% (29 cases); index 1% high and 3% (34 cases); dielectric constant κ 3% low and 37% (76 cases); Tauc gap 13% low and 23% (31 cases, and 1 with no value). Over amorphous materials of all sorts, they were 1% high and 2% for 50 bond lengths, and 1% high and 13% for 53 coordination numbers. No formation energy or thermal conductivity was compared.", "properties": {"density": {"bar": "met", "least_change_taken_as_resolved": "12%"}, "Young's modulus": {"bar": "missed, with an error in a change of 21% (23% among films), against a bar of 11% and 64% for predicting no change", "least_change_taken_as_resolved": "26%"}, "refractive index": {"bar": "missed, with an error in a change of 4.1% among films, against a bar of 3.5% and 19% for predicting no change", "least_change_taken_as_resolved": "7%"}, "dielectric constant κ": {"bar": "missed, with an error in a change of 37% (45% among films), against a bar of 15% and 90% for predicting no change", "least_change_taken_as_resolved": "57%"}, "Tauc gap": {"bar": "missed, with an error in a change of 23%, against a bar of 9% and 39% for predicting no change", "least_change_taken_as_resolved": "26%"}, "mean bond length": {"bar": "missed, with an error in a change of 2.7% among films, against a bar of 2% and 22% for predicting no change", "least_change_taken_as_resolved": "4%"}, "mean coordination number": {"bar": "missed, with an error in a change of 13% (15% among films), against a bar of 10% and 69% for predicting no change", "least_change_taken_as_resolved": "17%"}}}, "known_limit": "In the comparison with measurements, five of nine films with much La or Zr had a calculated κ of 1.6 to 1.8 times the measured one, though two of LaLuO₃ had a third too little. So a rise in κ that comes from adding either may not be real.", "atoms_in_the_cell": {"Al": 6, "O": 65, "Si": 2, "Zr": 26}, "density_g_per_cm3": 4.987, "mean_coordination": 5.882, "mean_bond_length_angstrom": 2.066, "formation_energy_ev_per_atom": -3.526, "static_dielectric_constant": 21.562, "refractive_index": 2.084, "tauc_gap_ev": 5.081, "electronic_dielectric_constant": 4.207, "hse06_gap_between_levels_at_gamma_ev": 5.055, "failures": ["It gave no elastic constants. They came out unstable, which this method's noise can cause."], "structure_from_the_learned_potential": {"cubic_cell_side_angstrom": 10.698, "positions_angstrom": {"Al": [[10.535, 5.726, 2.987], [6.465, 3.017, 8.726], [1.941, 8.967, 9.179], [4.308, 8.852, 0.457], [2.497, 5.939, 4.303], [8.409, 6.758, 8.202]], "O": [[8.446, 0.237, 10.387], [5.932, 4.025, 10.194], [7.246, 10.602, 2.201], [1.757, 7.428, 10.265], [3.191, 2.014, 2.977], [3.199, 5.561, 5.855], [5.686, 2.164, 1.372], [10.317, 0.741, 8.612], [5.942, 1.413, 9.327], [8.34, 0.076, 7.173], [2.185, 10.499, 8.226], [6.14, 8.993, 0.232], [8.254, 3.278, 9.045], [0.555, 5.955, 6.546], [8.377, 1.047, 4.336], [7.644, 5.954, 6.734], [8.415, 9.199, 4.596], [0.132, 1.963, 6.582], [7.97, 3.221, 1.081], [2.95, 3.896, 0.752], [5.4, 0.412, 4.677], [7.109, 6.512, 9.497], [0.618, 9.912, 2.961], [3.674, 9.074, 9.499], [9.722, 5.683, 8.822], [2.405, 0.308, 4.635], [3.743, 8.82, 5.927], [9.715, 6.784, 4.219], [0.329, 9.799, 6.215], [4.967, 3.514, 5.402], [5.892, 4.762, 1.946], [9.482, 8.876, 1.377], [2.322, 2.902, 5.622], [1.623, 1.288, 1.028], [3.429, 5.915, 2.822], [1.033, 5.004, 4.099], [6.4, 8.549, 5.809], [6.244, 5.981, 4.635], [9.862, 1.159, 2.01], [6.995, 2.38, 6.952], [0.932, 6.669, 1.961], [2.877, 8.904, 1.675], [9.156, 3.75, 6.248], [3.719, 1.445, 6.961], [7.265, 7.425, 2.467], [7.587, 3.75, 4.065], [0.848, 5.076, 10.466], [4.993, 7.293, 7.756], [0.669, 9.71, 10.276], [9.118, 7.873, 6.769], [9.974, 4.308, 2.135], [4.398, 0.092, 0.421], [1.429, 3.964, 7.839], [8.827, 8.28, 9.251], [0.89, 8.083, 7.967], [4.825, 8.361, 3.309], [10.615, 2.74, 10.244], [3.136, 5.258, 9.019], [0.082, 2.543, 4.016], [5.48, 10.003, 7.52], [4.442, 6.883, 0.4], [8.959, 6.174, 0.75], [5.485, 4.336, 7.815], [1.87, 7.627, 4.431], [3.268, 2.055, 9.605]], "Si": [[5.085, 8.593, 6.798], [6.382, 3.604, 1.003]], "Zr": [[5.539, 6.491, 2.85], [1.002, 6.098, 8.601], [8.991, 2.102, 7.525], [7.146, 10.613, 5.53], [0.452, 3.884, 5.787], [3.656, 1.907, 1.011], [10.337, 0.771, 10.669], [1.645, 0.709, 6.551], [4.087, 1.836, 4.856], [3.222, 9.09, 3.998], [2.623, 5.913, 0.884], [0.875, 8.585, 1.327], [4.212, 0.329, 8.727], [1.198, 1.218, 3.021], [6.937, 4.196, 5.866], [8.965, 10.158, 2.942], [9.39, 4.47, 10.617], [1.776, 3.361, 9.786], [0.249, 7.76, 5.755], [7.914, 7.802, 0.491], [7.802, 7.237, 5.042], [3.549, 4.065, 6.963], [5.2, 5.991, 9.228], [8.927, 2.787, 3.064], [9.741, 9.576, 8.04], [6.582, 0.336, 0.4]]}}, "structure_relaxed_by_dft": {"cubic_cell_side_angstrom": 10.652, "positions_angstrom": {"Al": [[10.282, 5.721, 2.724], [6.356, 2.993, 8.659], [1.919, 8.876, 9.164], [4.305, 8.736, 0.373], [2.343, 6.01, 4.189], [8.34, 6.662, 8.231]], "O": [[8.377, 0.348, 10.066], [5.717, 3.939, 10.195], [7.209, 10.495, 2.048], [1.741, 7.333, 10.207], [3.151, 1.922, 2.863], [3.246, 5.668, 5.668], [5.686, 2.041, 1.355], [10.46, 0.534, 8.504], [5.836, 1.425, 9.269], [8.368, 0.125, 7.068], [2.184, 10.355, 8.176], [6.135, 8.843, 0.206], [8.052, 3.392, 9.058], [0.572, 5.937, 6.509], [8.038, 1.223, 4.192], [7.606, 5.921, 6.758], [8.294, 9.303, 4.582], [0.162, 2.048, 6.678], [7.88, 3.336, 1.102], [2.995, 3.853, 0.615], [5.068, 0.18, 4.714], [7.328, 6.123, 9.797], [0.518, 9.979, 2.893], [3.696, 8.92, 9.352], [9.728, 5.699, 8.83], [2.272, 0.342, 4.627], [3.811, 8.625, 6.283], [9.662, 6.956, 4.065], [0.252, 9.716, 6.115], [5.069, 3.417, 5.356], [5.781, 4.581, 2.085], [9.405, 8.894, 1.318], [2.347, 3.089, 5.488], [1.511, 1.521, 0.846], [3.364, 5.778, 2.793], [0.825, 5.103, 4.055], [6.391, 8.555, 5.773], [6.162, 5.938, 4.72], [9.762, 1.212, 1.935], [7.009, 2.313, 6.954], [0.994, 6.622, 1.979], [2.911, 8.829, 1.543], [9.124, 3.725, 6.474], [3.592, 1.363, 6.854], [7.175, 7.319, 2.556], [8.142, 4.286, 4.142], [0.883, 4.962, 10.385], [5.549, 7.331, 7.979], [0.772, 9.671, 10.35], [9.055, 7.807, 6.688], [10.143, 4.074, 1.945], [4.363, 0.039, 0.287], [1.528, 3.972, 7.832], [8.614, 8.2, 9.213], [0.797, 8.067, 7.968], [4.726, 8.216, 3.335], [10.301, 2.666, 9.855], [3.271, 5.498, 8.736], [0.01, 2.474, 4.072], [5.636, 10.043, 7.537], [4.453, 6.764, 0.426], [9.168, 6.152, 1.169], [5.504, 4.341, 7.757], [1.942, 7.765, 4.424], [3.222, 2.02, 9.47]], "Si": [[5.28, 8.548, 6.975], [6.271, 3.533, 1.019]], "Zr": [[5.423, 6.348, 2.942], [1.071, 6.07, 8.55], [9.015, 2.092, 7.748], [7.027, 0.031, 5.55], [0.401, 3.912, 5.758], [3.663, 1.878, 0.896], [10.27, 0.696, 10.585], [1.491, 0.628, 6.585], [3.952, 1.884, 4.82], [3.533, 9.196, 4.404], [2.589, 5.837, 0.875], [0.961, 8.566, 1.439], [4.132, 0.3, 8.608], [1.139, 1.285, 2.951], [7.053, 4.184, 5.882], [8.895, 10.16, 2.904], [9.271, 4.517, 10.549], [1.623, 3.184, 9.753], [0.245, 7.723, 5.627], [7.901, 7.659, 0.624], [7.764, 7.23, 4.964], [3.56, 4.235, 6.856], [5.245, 5.886, 9.297], [8.859, 2.857, 3.014], [9.587, 9.434, 7.955], [6.536, 0.246, 0.259]]}}, "run_times": ["melt and quench on the learned potential PET-MAD-S 1.6 (with VASP's single points, to correct its pressure), 6 runs (99 atoms): 3,775 to 8,749 s each on 4 vCPUs (AMD EPYC, Intel Xeon).", "r²SCAN+rVV10 relaxation in VASP, 6 runs (99 atoms): 194 to 811 s each on 16 vCPUs (AMD EPYC, Intel Xeon).", "r²SCAN response to a field in VASP, 4 runs (99 atoms): 1,444 to 2,459 s each on 16 vCPUs (AMD EPYC, Intel Xeon).", "r²SCAN+rVV10 force constants in VASP, 4 runs (99 atoms): 615 to 932 s each on 16 vCPUs (AMD EPYC, Intel Xeon).", "r²SCAN+rVV10 elastic constants in VASP, 4 runs (99 atoms): 598 to 1,149 s each on 16 vCPUs (AMD EPYC, Intel Xeon).", "HSE06 levels in VASP, 4 runs (99 atoms): 165 to 228 s each on 16 vCPUs (AMD EPYC, Intel Xeon).", "r²SCAN optical spectrum in VASP, 4 runs (99 atoms): 600 to 857 s each on 16 vCPUs (AMD EPYC, Intel Xeon).", "r²SCAN+rVV10 elastic constants in VASP, with no result, 2 runs: 830 to 972 s each on 16 vCPUs (AMD EPYC)."]}